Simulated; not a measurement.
{"series": "A radical breaks one of a surface atom's bonds (the etchant: X; the surface: Si₀.₅Ge₀.₅(100)-(2×1), with one X on each dimer atom; the site: atom 52, (*Ge)GeX₃; the bond: to *Ge (a back bond); the atom's end groups: X₃; the atom's bonds to the solid: 1; the atom that the radical attacks: the reacting one; the earlier steps: 2 × X₂)", "what_changes": "the halogen X", "about": "These values are gathered from the members' own records, and the series may have further members that aren't given here. A pair of members is compared in the methods that have both. The methods disagree on it if two put it in opposite orders, each by more than any stated margin, and it's otherwise too close to tell if one is within that margin. Signs are counted likewise. A percentage is null where the mean size is within the margin. Agreement between methods doesn't show that they're right.", "quantities": [{"quantity": "the largest rise on the whole way from the reactants to the products, any desorption included, in eV", "methods_and_checks": ["Plane-wave PAW DFT on slabs in the DFT code, with no zero-point terms. A learned potential proposed the structures, r²SCAN+rVV10 converged them, and any other method is a single point on those. For five abstractions of H from silanes and germane by H or Br atoms in the gas, whose measured activation energies are 0.03 to 0.22 eV, r²SCAN+rVV10 and HSE06-D3(BJ) gave no barrier, and CCSD(T) on r²SCAN+rVV10's paths was 67% too low, so all missed our mark. The highest step of one atom's removal didn't predict the measured activation energies of eight whole etches of Si and SiO₂, and missed our mark. Three of those, all by halogens or their atoms, had a stage for which no path to a stable product was found, and the other five were off by 0.8 eV on average (about 80%). RPBE has no dispersion term, so can put a state that dispersion binds, as it does a large adsorbed molecule, far too high. The methods' agreement is therefore also counted without it. A value “on a cluster” is a hybrid's on the slab, corrected to the named method on a cluster that is cut from it, and so isn't independent of that hybrid's."], "members": [{"member": "F", "note": "No saddle was found. Its own record lists a doubt. Earlier steps left its group in a pit, and the value includes the relief of any strain there. Its path was found by leading the etchant in along one line, and a free one may react elsewhere first.", "r²SCAN+rVV10": 0.65, "HSE06-D3(BJ)": 0.51, "rev-vdW-DF2": 0.44, "RPBE": 0.0, "ωB97M-V on a cluster": 0.55}, {"member": "Cl", "note": "Its own record lists a doubt. Earlier steps left its group in a pit, and the value includes the relief of any strain there. Its layer is crowded, and the value includes that strain or its relief.", "r²SCAN+rVV10": 0.4, "CCSD(T) on a cluster": 0.61, "HSE06-D3(BJ)": 0.47, "rev-vdW-DF2": 0.33, "RPBE": 0.42, "ωB97M-V on a cluster": 0.56}], "agreement": {"margin": 0.03, "all methods but RPBE and ωB97M-V on a cluster and CCSD(T) on a cluster": {"on_each_member's_sign": {"agree": 2, "disagree": 0}, "on_each_pair's_order": {"agree": 1, "disagree": 0}}, "all methods": {"on_each_member's_sign": {"agree": 1, "disagree": 0, "too_close_to_tell": 1}, "on_each_pair's_order": {"agree": 0, "disagree": 1}}, "HSE06-D3(BJ) against r²SCAN+rVV10": {"on_each_member's_sign": {"agree": 2, "disagree": 0}, "on_each_pair's_order": {"agree": 1, "disagree": 0}, "mean_difference": -0.035, "mean_absolute_difference_as_percent_of_the_mean_size": 20.0, "mean_absolute_difference_in_changes_between_members_as_percent_of_their_mean_size": 84.0}, "rev-vdW-DF2 against r²SCAN+rVV10": {"on_each_member's_sign": {"agree": 2, "disagree": 0}, "on_each_pair's_order": {"agree": 1, "disagree": 0}, "mean_difference": -0.14, "mean_absolute_difference_as_percent_of_the_mean_size": 26.7, "mean_absolute_difference_in_changes_between_members_as_percent_of_their_mean_size": 56.0}, "RPBE against r²SCAN+rVV10": {"on_each_member's_sign": {"agree": 1, "disagree": 0, "too_close_to_tell": 1}, "on_each_pair's_order": {"agree": 0, "disagree": 1}, "mean_difference": -0.315, "mean_absolute_difference_as_percent_of_the_mean_size": 63.8, "mean_absolute_difference_in_changes_between_members_as_percent_of_their_mean_size": 268.0}, "ωB97M-V on a cluster against r²SCAN+rVV10": {"on_each_member's_sign": {"agree": 2, "disagree": 0}, "on_each_pair's_order": {"agree": 0, "disagree": 0, "too_close_to_tell": 1}, "mean_difference": 0.03, "mean_absolute_difference_as_percent_of_the_mean_size": 24.8, "mean_absolute_difference_in_changes_between_members_as_percent_of_their_mean_size": 104.0}}}, {"quantity": "the reaction energy, in eV", "methods_and_checks": ["Plane-wave PAW DFT on slabs in the DFT code, with no zero-point terms. A learned potential proposed the structures, r²SCAN+rVV10 converged them, and any other method is a single point on those. For five abstractions of H from silanes and germane by H or Br atoms in the gas, whose measured activation energies are 0.03 to 0.22 eV, r²SCAN+rVV10 and HSE06-D3(BJ) gave no barrier, and CCSD(T) on r²SCAN+rVV10's paths was 67% too low, so all missed our mark. The highest step of one atom's removal didn't predict the measured activation energies of eight whole etches of Si and SiO₂, and missed our mark. Three of those, all by halogens or their atoms, had a stage for which no path to a stable product was found, and the other five were off by 0.8 eV on average (about 80%). RPBE has no dispersion term, so can put a state that dispersion binds, as it does a large adsorbed molecule, far too high. The methods' agreement is therefore also counted without it. A value “on a cluster” is a hybrid's on the slab, corrected to the named method on a cluster that is cut from it, and so isn't independent of that hybrid's."], "members": [{"member": "F", "note": "Its own record lists a doubt. Earlier steps left its group in a pit, and the value includes the relief of any strain there.", "r²SCAN+rVV10": -2.67, "HSE06-D3(BJ)": -2.67, "rev-vdW-DF2": -3.0, "RPBE": -3.73, "ωB97M-V on a cluster": -2.7}, {"member": "Cl", "note": "Its own record lists a doubt. Earlier steps left its group in a pit, and the value includes the relief of any strain there. Its layer is crowded, and the value includes that strain or its relief.", "r²SCAN+rVV10": -3.31, "HSE06-D3(BJ)": -3.11, "rev-vdW-DF2": -3.19, "RPBE": -4.83}], "agreement": {"margin": 0.03, "all methods but RPBE and ωB97M-V on a cluster": {"on_each_member's_sign": {"agree": 2, "disagree": 0}, "on_each_pair's_order": {"agree": 1, "disagree": 0}}, "all methods": {"on_each_member's_sign": {"agree": 2, "disagree": 0}, "on_each_pair's_order": {"agree": 1, "disagree": 0}}, "HSE06-D3(BJ) against r²SCAN+rVV10": {"on_each_member's_sign": {"agree": 2, "disagree": 0}, "on_each_pair's_order": {"agree": 1, "disagree": 0}, "mean_difference": 0.1, "mean_absolute_difference_as_percent_of_the_mean_size": 3.3, "mean_absolute_difference_in_changes_between_members_as_percent_of_their_mean_size": 31.3}, "rev-vdW-DF2 against r²SCAN+rVV10": {"on_each_member's_sign": {"agree": 2, "disagree": 0}, "on_each_pair's_order": {"agree": 1, "disagree": 0}, "mean_difference": -0.105, "mean_absolute_difference_as_percent_of_the_mean_size": 7.5, "mean_absolute_difference_in_changes_between_members_as_percent_of_their_mean_size": 70.3}, "RPBE against r²SCAN+rVV10": {"on_each_member's_sign": {"agree": 2, "disagree": 0}, "on_each_pair's_order": {"agree": 1, "disagree": 0}, "mean_difference": -1.29, "mean_absolute_difference_as_percent_of_the_mean_size": 43.1, "mean_absolute_difference_in_changes_between_members_as_percent_of_their_mean_size": 71.9}}}]}